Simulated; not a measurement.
{"formula": "Cu3Sn", "space_group": "Cmcm", "property": "a calculation that gave no result", "of": "relaxed structure and ground state", "method": {"name": "r²SCAN", "program": "ABINIT 10.8.3", "in_general": "The crystal is relaxed with density functional theory in ABINIT, a plane-wave PAW code, using r²SCAN, a meta-GGA functional, with spin. DFT starts from a learned potential's guess (PET-MAD or PET-OMat) where that lies near the starting structure, and from the starting structure too where the guess goes far. A few collinear magnetic orders are tried wherever a moment survives, and the relaxation keeps the starting symmetry unless such an order lowers it. All this is at 0 K, for perfectly ordered crystals, without zero-point energy, spin–orbit coupling, a Hubbard U or long-range dispersion forces. ABINIT's PAW files are the JTH set, which was made with PBE."}, "notes": ["Its times may leave out other runs that it had begun."], "structure": {"relaxed_in": null, "starting_structure": "a measured one from the Crystallography Open Database", "before_relaxation": {"space_group": "Cmcm", "cell": {"a": 5.52, "b": 47.79, "c": 4.333}, "sites": [["Cu", "4c", 0, 0.0309, 0.25], ["Cu", "4c", 0, 0.1304, 0.25], ["Cu", "4c", 0, 0.2308, 0.25], ["Cu", "4c", 0, 0.3308, 0.25], ["Cu", "4c", 0, 0.4314, 0.25], ["Cu", "8g", 0.2385, 0.984, 0.25], ["Cu", "8g", 0.2466, 0.5841, 0.25], ["Cu", "8g", 0.2474, 0.6843, 0.25], ["Cu", "8g", 0.248, 0.784, 0.25], ["Cu", "8g", 0.2489, 0.8838, 0.25], ["Sn", "4c", 0, 0.5338, 0.25], ["Sn", "4c", 0, 0.6338, 0.25], ["Sn", "4c", 0, 0.7339, 0.25], ["Sn", "4c", 0, 0.8337, 0.25], ["Sn", "4c", 0, 0.9332, 0.25]]}}, "notes_on_the_results": {"notes": ["Our own script stopped ABINIT's run of band energies, because its log had been silent for 30 minutes. But ABINIT logs only the first k-point of such a run, so it was probably still working. That is listed as an error, though the stop was ours."]}, "run_times": {"this_calculation": ["The learned potential PET-MAD, first guess at the structure, which DFT may not use (40 atoms): 15 s on 4 vCPUs (Intel Xeon).", "ABINIT, r²SCAN single point, 4 runs (40 atoms): from 66 min (56 k-points, light settings) to 3.5 h (56 k-points, spin-polarised, light settings) on 16 vCPUs (AMD EPYC), summing to 7.4 h.", "The learned potential PET-OMat, finite-difference Hessian to precondition DFT's relaxation, 2 runs (40 atoms): 12 to 15 s each on 4 vCPUs (AMD EPYC).", "ABINIT, r²SCAN relaxation, 2 runs (40 atoms, 3 steps): 4.2 h (84 k-points) and 4.8 h (49 k-points) on 16 vCPUs (AMD EPYC).", "ABINIT, r²SCAN single point with band energies, unfinished (40 atoms, 84 k-points): 2.3 h on 16 vCPUs (AMD EPYC).", "Together these used 301 vCPU-hours."]}}